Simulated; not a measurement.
{"formula": "BeGeAsP", "space_group": "I2_12_12_1", "property": "refractive index and optical absorption", "method": {"name": "r²SCAN by independent particles, moved to HSE06's gap, without excitons, local fields, phonons or spin–orbit coupling", "program": "dft", "known_error": "In our tests on 54 crystals with direct gaps over 1.2 eV, it missed the refractive index measured below the gap by 3% on average, while Abbe numbers were about a quarter too high, and absorption near the edge was often only half the measured."}, "notes": ["The onsets share the error of HSE06's gap. In our tests on 150 semiconductors to which it gave 1 to 4 eV, HSE06 missed the measured gap by 0.3 eV on average, and was up to about 1 eV too narrow in ionic ones.", "Coordinates of k are in the reciprocal axes of the conventional cell."], "caution": "Some of these results are doubtful; see the notes after them.", "values": {"refractive_index_at_long_wavelengths": 3.15, "electronic_permittivity": 9.91, "refractive_index_at_589_nm": 3.53, "refractive_index_at_589_nm_by_polarisation": {"along a": 3.56, "along b": 3.55, "along c": 3.49}, "birefringence_at_long_wavelengths": 0.047, "birefringence_at_589_nm": 0.071, "abbe_number": null, "onset_of_direct_absorption_at_1_per_μm_eV": 2.67, "onset_above_band_gap_eV": 1.28, "onset_of_direct_absorption_at_10_per_μm_eV": 2.86, "direct_absorption_at_589_nm_per_μm": 0.082, "efficiency_of_an_ideal_solar_cell_0.5_μm_thick_by_direct_absorption_percent": 6.1}, "structure": {"cell": {"a": 5.284, "b": 5.296, "c": 10.629}, "sites": [["Be", "4c", 0, 0.25, 0.1184], ["Ge", "4c", 0, 0.25, 0.6221], ["As", "4a", 0.2182, 0, 0.25], ["P", "4b", 0.25, 0.4777, 0]], "relaxed_in": "r²SCAN", "starting_structure": "a calculated one from the Open Quantum Materials Database"}, "ground_state": {"method": "r²SCAN", "program": "dft", "energy_above_hull_meV_per_atom": 8, "magnetic_order": "none"}, "notes_on_the_results": {"notes": ["Every transition is moved up by 0.37 eV, which makes the least direct gap 1.76 eV, as in HSE06. The band gap in HSE06 is 1.39 eV, and without phonons nothing is absorbed between the two.", "The transition across r²SCAN's least direct gap, at a point near k = (0, 0, 0.07), is weak: its Kane energy 2|p|²/m is 0.03 eV, as a mean over polarisations (0.01 along a, 0.08 along b and 0.00 along c). The first transition at that point whose mean Kane energy is 1 eV or more lies 1.07 eV higher.", "Direct absorption that is under 1 per μm, but can still matter in a thick piece, begins at the least direct gap of 1.76 eV.", "The polarisations' onsets lie close together: their spread, from where one reaches 1 per μm to where all do, is 0.02 eV.", "Up to 9 eV, the mean ε₂, smoothed, has peaks of 9.8 at 3.2 eV and 21 at 4.9 eV.", "Light of 589 nm lies above the direct gap, so the index there is the real part of a complex one, which we haven't tested and which can change fast with the wavelength. The mean index rises by 0.4402 from 656 to 486 nm, for an Abbe number of 5.8, which doesn't count, since the crystal absorbs at or near those wavelengths.", "Sunlight (AM1.5G) offers 33.2 mA/cm² above the band gap of 1.39 eV, of which a film 500 nm thick on a mirror, with no reflection at its front, absorbs 6.3. With only the radiative loss of a perfect absorber with that gap, a film's efficiency would be 6.1%. That counts only direct absorption. With so indirect a gap a real film also absorbs with a phonon's help, as silicon does, and could be far more efficient.", "Spin–orbit coupling, which is left out, narrows the band gap by 0.06 eV, and may move the onsets by as much.", "The remaining notes are on the crystal's structure and ground state.", "At its size, the gap in r²SCAN is typically 20 to 40% too narrow, by our tests, and can be under half the real one."]}, "run_times": {"this_property": ["HSE06 single point with band energies (8 atoms, 5×5×5 k-mesh, bands at 3 k-points): 49 s on 16 vCPUs (AMD EPYC).", "r²SCAN single point with independent-particle optics, 2 runs (8 atoms, 245 k-points): 11 s (1 k-point for the optics, 12 empty bands) and 1.8 min (30 empty bands) on 4 vCPUs (AMD EPYC).", "Together these used 21 vCPU-minutes."]}}